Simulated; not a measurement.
{"fragment": "Ni(CH3)Cl", "formula": "NiCH3Cl", "face": "Ni₂Al₃(10-11)", "about": "Part of a network of reactions for the thermal atomic layer deposition of Ni2Al3 on itself. The slab was cut from the crystal at rev-vdW-DF2's lattice (a = 4.023, c = 4.895 Å), and is 8.5 Å thick, with its lowest 56% of atoms held and Al outermost. In rev-vdW-DF2 it had the lowest surface energy of 27 endings of 9 low-index faces that aren't polar, each in its smallest cell, at chemical potentials midway between those of the film's equilibria with its two neighbouring solids. In rev-vdW-DF2's tests of this slab with Cl, CO and an adatom, a finer k-mesh than the energies' moved an energy of adsorption by up to 0.01 eV (0.9%), a wider cell (where the site was the same) by 0.01 eV (0.9%), and more held layers by 0.04 eV (2.9%), where the percentages are of those energies' mean size.", "method": "Plane-wave PAW DFT. rev-vdW-DF2 made the structures and vibrations, from starts that learned potentials proposed, and r²SCAN+rVV10, optB88-vdW and RPBE are single points on those structures. optB88-vdW is close kin to rev-vdW-DF2, so their agreement shows little, and RPBE has no dispersion, so it binds large fragments too weakly. A star marks what is adsorbed. Each fragment is alone in its cell on a clean face, where a film that grows is crowded and rough. Energies are electronic, with no zero-point energy unless they say so. The slab is Al60Ni30, with its lowest 50 atoms held, in a cell of 1.21 nm² by 25 Å, with a dipole correction. Its k-mesh is 2×2 shifted for structures and 3×3 for energies, which are extrapolated from a Gaussian smearing of 0.2 eV. Each energy had a search for lower electronic states. rev-vdW-DF2's also tested for a magnet, and the other methods have spin only where it found one. Free molecules and solids were relaxed in rev-vdW-DF2 too, in cells and meshes of their own, and each method has one cutoff for them and the slab. Atoms count as bonded within 1.22 times the sum of their covalent radii plus 0.1 Å, and hollows of different stacking aren't told apart. Wavenumbers are with the slab held still, so by the reduced mass the stretch of a bond to one of its atoms is too low, by up to about half where that atom is much the lighter.", "search": "The learned potential PET-MAD relaxed 112 starts, which were made by docking it at random sites. It then tried 64 changes to the lowest. Another learned potential relaxed 144 more starts. DFT relaxed 4 of the proposed structures.", "known_errors": ["Against 9 binding energies of H, O and small molecules on Ru, Rh and Ir, derived from measurements, the mean absolute error was 0.33 eV (29% of the mean size) in rev-vdW-DF2, 0.49 (43%) in r²SCAN+rVV10, 0.33 (29%) in optB88-vdW and 0.29 (25%) in RPBE. In rev-vdW-DF2, all of them were too strong. RPBE's error is mostly that of NH₃ and two alkanes, which it binds too weakly or not at all. In rev-vdW-DF2, 7 differences between them of over 0.2 eV (0.61 on average) were 25% off, and 100% had the right sign. So rev-vdW-DF2 missed our pass mark (0.2 eV and 25%, with differences under 50% off and 85% right in sign). Trends between faces are barely tested. No measured case had a halogen, a precursor or a large ligand, or was on Mo or a compound.", "In all 26 whole reactions that were checked against tabulated enthalpies (of metal halides, carbonyls and RuO₄), all four methods put the way from the gaseous precursor to the film too far uphill, by a mean 1.6 to 1.9 eV a molecule (47% to 57% of the mean size). Their spread doesn't show this error, and how it's shared among the steps is unknown.", "A random 75 early fragments were searched again, about three times as hard and from another seed. In rev-vdW-DF2 that found a state over 0.1 eV lower (3% of a mean formation energy) in 6 of them, by at most 0.8 eV. The larger ones among them had had about 50 to 65 starts on PET-MAD, where later ones have 112."], "formation_energy_eV": {"reaction": "Ni(solid) + CH4(g) + HCl(g) → Ni(CH3)Cl* + H2(g)", "rev-vdW-DF2": -2.08, "r²SCAN+rVV10": -2.18, "optB88-vdW": -2.23, "RPBE": -1.57, "range": "0.66 eV, 33% of their mean size (0.15 eV without RPBE)", "signs": "agree"}, "in_rev-vdW-DF2": {"bonded": "Ni to 4 Al; C to 1 Al; Cl to 1 Al", "bonds_to_the_slab_Å": {"Ni1–Al(s)": [2.34, 2.36, 2.36, 2.38], "C2–Al(s)": [2.07], "Cl6–Al(s)": [2.32]}, "own_bonds_Å": {"Ni1–C2": 2.27, "C2–H3": 1.1, "C2–H4": 1.13, "C2–H5": 1.1, "Ni1–Cl6": 2.35}, "bader_charge_e": -2.79, "bader_charges_e": {"Ni1": -1.37, "C2": -0.66, "H3": 0.0, "H4": -0.02, "H5": 0.0, "Cl6": -0.75}, "work_function_eV": {"clean": 3.87, "with_it": 4.18}, "largest_move_of_a_slab_atom_Å": 0.41, "poses_and_their_eV_above_it_on_the_structures_mesh": [["Ni to 4 Al; C to 1 Al; Cl to 1 Al", 0.0], ["Ni to 4 Al; C to 1 Al; Cl to 1 Al", 0.07], ["Ni to 4 Al; C to 1 Al; Cl to 1 Al", 0.08], ["Ni to 4 Al and 1 Ni; C to 1 Al; Cl to 1 Al", 0.28]], "structure_Å": "Ni1 0.00 0.00 1.44; C2 -1.06 -1.77 2.37; H3 -0.57 -2.71 2.69; H4 -0.59 -0.99 3.02; H5 -2.11 -1.79 2.69; Cl6 1.06 1.78 2.55; Al(s) -1.53 0.92 -0.10; Al(s) 1.53 -0.92 -0.10; Al(s) 1.05 1.75 0.23; Al(s) -1.05 -1.75 0.30"}, "run_times": ["a search for a fragment's poses with the learned potential PET-MAD (96 atoms): 412 s on 16 vCPUs (Intel Xeon).", "relaxations with a learned potential, and not DFT (96 atoms): 22 s on one shared H100.", "rev-vdW-DF2 relaxation of a slab, 5 runs (90 to 96 atoms): 31 to 265 s each on 16 vCPUs (AMD EPYC, Intel Xeon).", "rev-vdW-DF2 single point on a slab, with a search for lower electronic states, 3 runs (90 to 96 atoms): 43 to 650 s each on 16 vCPUs (AMD EPYC, Intel Xeon).", "r²SCAN+rVV10 single point on a slab, with a search for lower electronic states, 2 runs (90 to 96 atoms): 135 to 179 s each on 16 vCPUs (AMD EPYC, Intel Xeon).", "optB88-vdW single point on a slab, with a search for lower electronic states, 2 runs (90 to 96 atoms): 32 to 68 s each on 16 vCPUs (AMD EPYC).", "RPBE single point on a slab, with a search for lower electronic states, 2 runs (90 to 96 atoms): 42 to 54 s each on 16 vCPUs (AMD EPYC).", "rev-vdW-DF2 force constants of an adsorbate by finite differences in the DFT code (96 atoms): 623 s on 16 vCPUs (AMD EPYC)."]}